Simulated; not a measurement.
{"formula": "Ta4BTe8", "space_group": "Pbam", "property": "electric field gradients and quadrupole couplings", "method": {"name": "r²SCAN+rVV10", "program": "dft", "known_error": "In our tests on 74 crystals, 83 quadrupole couplings of various elements lay typically 10% from the measured ones, and within 25% four times in five, though small ones can be far off."}, "notes": ["The gradients are for atoms at rest. Vzz is the tensor's principal value of largest size. A coupling is the size of eQVzz/h, for the isotope's tabulated quadrupole moment Q (Stone, IAEA, INDC(NDS)-0833, 2021). A site's number counts its element's sites in the structure's order.", "Spin–orbit coupling is left out, which can move the gradients at and beside Ta and Te. In our tests it moved some heavy elements' by next to nothing, and Bi's in Bi₂Se₃ by over half."], "values": {"sites": {"Ta1": {"Vzz_1e21_V_per_m2": -20.6, "asymmetry": 0.57, "isotope": "181Ta", "quadrupole_coupling_size_MHz": 1581, "highest_NQR_line_MHz": 327}, "Ta2": {"Vzz_1e21_V_per_m2": -7.91, "asymmetry": 0.57, "isotope": "181Ta", "quadrupole_coupling_size_MHz": 606, "highest_NQR_line_MHz": 126}, "B": {"Vzz_1e21_V_per_m2": -0.3, "asymmetry": 0.14, "Vzz_axis": "towards a neighbouring Ta", "isotope": "11B", "quadrupole_coupling_size_MHz": 0.298, "highest_NQR_line_MHz": 0.149}, "Te1": {"Vzz_1e21_V_per_m2": 45.5, "asymmetry": 0.6}, "Te2": {"Vzz_1e21_V_per_m2": 53.2, "asymmetry": 0.38}, "Te3": {"Vzz_1e21_V_per_m2": -8.17, "asymmetry": 0.49}, "Te4": {"Vzz_1e21_V_per_m2": -11.8, "asymmetry": 0.14}}}, "structure": {"cell": {"a": 11.26, "b": 16.856, "c": 3.601}, "sites": [["Ta", "4g", 0.1614, 0.0746, 0], ["Ta", "4h", 0.0752, 0.9289, 0.5], ["B", "2a", 0, 0, 0], ["Te", "4g", 0.1209, 0.6721, 0], ["Te", "4g", 0.2053, 0.8278, 0], ["Te", "4h", 0.0908, 0.1902, 0.5], ["Te", "4h", 0.1926, 0.4934, 0.5]], "relaxed_in": "r²SCAN+rVV10", "starting_structure": "a measured one from the Crystallography Open Database"}, "ground_state": {"method": "r²SCAN+rVV10", "program": "dft", "energy_above_hull_meV_per_atom": 0, "magnetic_order": "none"}, "notes_on_the_results": {"notes": ["Among the atoms of B, Vzz lies along 2 different directions.", "By Löwdin's projections, B's p orbital along the axis of Vzz holds 0.97 electrons, and the two across it 0.94 each on average. These counts move charge from anions to cations, so they compare only between sites with like neighbours, and to about 0.03 electron. In our tests an imbalance of under 0.2 electron followed the gradient poorly.", "At Ta1, Ta2, Te1, Te2, Te3 and Te4, a coarser mesh of k-points may change the gradient by up to a quarter, or by 0.04 × 10²¹ V/m² where it is small."]}, "run_times": {"this_property": ["r²SCAN+rVV10 single point with electric field gradients, 2 runs (26 atoms): 23 s (72 k-points) and 36 s (168 k-points) on 16 vCPUs (AMD EPYC).", "r²SCAN+rVV10 single point (26 atoms, 168 k-points): 68 s on 16 vCPUs (AMD EPYC).", "Together these used 34 vCPU-minutes."]}}